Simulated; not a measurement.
{"formula": "Pd2Ge", "space_group": "P-62m", "property": "relaxed structure and ground state", "method": {"name": "PBE", "program": "VASP 6.6.1", "in_general": "The crystal is relaxed with density functional theory in VASP, a plane-wave PAW code, using PBE, a GGA functional, with spin. DFT starts from a learned potential's guess (PET-MAD or PET-OMat) where that lies near the starting structure, and from the starting structure too where the guess goes far. A few collinear magnetic orders are tried wherever a moment survives, and the relaxation keeps the starting symmetry unless such an order lowers it. All this is at 0 K, for perfectly ordered crystals, without zero-point energy, spin–orbit coupling, a Hubbard U or long-range dispersion forces. VASP gives the energies, forces and stresses, and our own optimiser moves the atoms and the cell, with the stress corrected for the finite cutoff."}, "values": {"volume_Å3_per_atom": 15.44, "density_g_per_cm3": 10.23, "formation_energy_eV_per_atom": -0.529, "band_gap_eV": 0.0, "magnetic_order": "none"}, "structure": {"cell": {"a": 6.763, "c": 3.509}, "sites": [["Pd", "3f", 0.3925, 0, 0], ["Pd", "3g", 0.7322, 0, 0.5], ["Ge", "1a", 0, 0, 0], ["Ge", "2d", "1/3", "2/3", 0.5]], "relaxed_in": "PBE", "starting_structure": "a calculated one from the Materials Project", "before_relaxation": {"space_group": "P-62m", "cell": {"a": 6.693, "c": 3.498}, "sites": [["Pd", "3f", 0.3936, 0, 0], ["Pd", "3g", 0.7334, 0, 0.5], ["Ge", "1a", 0, 0, 0], ["Ge", "2d", "1/3", "2/3", 0.5]]}}, "notes_on_the_results": {"notes": ["Relaxed Pd₂Ge: space group P-62m, 9 atoms in the primitive cell, 15.44 Å³ per atom, 10.23 g/cm³", "Neighbours: Pd1 has 5 Ge (1 at 2.65 and 4 at 2.72 Å) and 6 Pd (2 at 2.89 and 4 at 2.93 Å). Pd2 has 4 Ge (2 at 2.51 and 2 at 2.52 Å) and 6 Pd (2 at 2.89 and 4 at 2.93 Å). Ge1 has 9 Pd (6 at 2.52 and 3 at 2.65 Å) [tricapped trigonal prism]. Ge2 has 9 Pd (3 at 2.51 and 6 at 2.72 Å). The shortest Ge–Ge distance is 3.51 Å.", "Formation energy: −0.529 eV per atom, from fcc Pd (space group Fm-3m, ferromagnetic in PBE, unlike the real metal) and Ge (space group Fd-3m).", "Magnetism: no moments. No lower state came from starting with parallel spins.", "Band gap (PBE): none, so it is a metal. Its electrons could fill whole bands, but these overlap the next by at least 1.79 eV. The density of states at the Fermi level, averaged over about 0.1 eV, is 0.23 per eV per atom."]}, "run_times": {"this_calculation": ["VASP, PBE single point, 4 runs (9 atoms): from 31 s (45 k-points, spin-polarised, light settings) to 78 s (396 k-points) on 16 vCPUs, summing to 3.4 min.", "The learned potential PET-OMat, finite-difference Hessian to precondition DFT's relaxation (9 atoms): 15 s on 4 vCPUs (AMD EPYC).", "VASP, PBE relaxation (9 atoms, 225 k-points, 4 steps): 2.7 min on 16 vCPUs (AMD EPYC).", "VASP, PBE single point with band energies (9 atoms, 396 k-points, bands at 98 k-points): 3.9 min on 16 vCPUs (Intel Xeon).", "Together these used 2.7 vCPU-hours."]}}